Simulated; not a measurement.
{"formula": "CsGaSnTe3", "space_group": "Cmcm", "property": "optical response and colour of a metal", "method": {"name": "r²SCAN+rVV10", "program": "dft", "known_error": "In our tests on 21 metals, its reflectance near 633 nm missed the measured one by 4 percentage points in the median, but by 19 to 28 in copper, TiN and AuAl₂, and in an earlier test by 38 in VN."}, "notes": ["The spectrum is that of independent particles, without local fields or spin–orbit coupling. The free electrons' damping isn't calculated, but taken as 0.1 eV. The transitions between bands are smeared by 0.1 eV, and their lifetimes, which would smooth peaks and dips, are left out.", "A reflectance is a flat surface's at normal incidence, and the colour is that of its mirror reflection in daylight. They and ε are means over polarisations. The film is free-standing and has that mean ε, and the sunlight is AM1.5G. The sphere is far smaller than the wavelength, and a value for a range is a mean over photon energy."], "caution": "Some of these results are doubtful; see the notes after them.", "structure": {"cell": {"a": 4.457, "b": 16.678, "c": 11.849}, "sites": [["Cs", "4c", 0, 0.2616, 0.25], ["Ga", "4c", 0, 0.5475, 0.25], ["Sn", "4a", 0, 0, 0], ["Te", "4c", 0, 0.9499, 0.25], ["Te", "8f", 0, 0.3729, 0.5608]], "relaxed_in": "r²SCAN+rVV10", "starting_structure": "a calculated one from the Open Quantum Materials Database"}, "values": {"unscreened_plasma_energy_of_free_electrons_eV": null, "polarisation_of_plasmon_and_onset": "none, as they are those of the mean ε", "lowest_plasmon_eV": null, "interband_onset_eV": null, "reflectance_percent": {"450 nm": 35, "550 nm": 31, "633 nm": 34, "650 nm": 34}, "permittivity_at_633_nm": {"ε1": 13, "ε2": 5.2}, "interband_ε2": {"0.5 eV": 8.0, "0.75 eV": 4.2, "1 eV": 3.6, "1.25 eV": 2.0, "1.5 eV": 1.5, "2 eV": 5.9, "3 eV": 9.1, "5 eV": 8.6}, "colour_CIELAB": {"L*": 64, "a*": 3, "b*": -3, "C*": 4}, "sunlight_absorbed_by_an_opaque_piece_percent": 68, "daylight_through_a_10_nm_film_percent": 49, "width_of_hyperbolic_range_eV": 0.0, "absorption_of_a_small_sphere_in_water_um2_per_um3": {"400 to 700 nm": 6.9, "700 to 1350 nm": 2.6}, "mean_interband_ε2_from_800_to_2500_nm": 3.4}, "ground_state": {"method": "r²SCAN+rVV10", "program": "dft", "energy_above_hull_meV_per_atom": 30, "magnetic_order": "none"}, "notes_on_the_results": {"notes": ["In this method it is a semimetal, whose few free carriers depend on how the Fermi level is smeared. Their plasma energy comes out about 1.1 eV (0.7 along a, 0.3 along b and 1.8 along c), which is too rough to count as a value, and the plasmon gets none either.", "Up to 8 eV, the mean ε₂ of the transitions between bands has a local peak of 15 at 3.9 eV. It is already over 1 at 0.3 eV, the lowest energy that is looked at, so no onset is given.", "At 633 nm, by axis, ε is 19 + 6.7i along a, 11 + 1.7i along b and 8.0 + 7.3i along c. Depending on the polarisation, it reflects 41% along a, 29% along b and 32% along c, a contrast of 11 points by the unrounded values.", "Between 0.5 and 5 eV, a small sphere of it in water absorbs with its most prominent peak at 1.24 eV, where its cross-section for each volume is 4.6 μm² per μm³ and ε is 1.5 + 5.5i for the polarisation that absorbs most. By 5 eV that cross-section has risen further, to 61. The sphere's plasmon needs ε₁ near −3.5 and a small ε₂.", "From 4.30 eV to 4.79 eV, ε₁ is negative for one polarisation and positive for another, and that is the widest of several such stretches. But to count as hyperbolic it has to be larger in size than ε₂ in both, and no such range is 0.05 eV wide. Within that stretch it comes nearest at 4.44 eV, where ε is −2.2 + 12i along a, 2.3 + 13i along b and 0.53 + 8.8i along c."]}, "run_times": {"this_property": ["r²SCAN+rVV10 single point with independent-particle optics (12 atoms, 144 k-points, 201 bands, k·p interpolation between the k-points): 70 s on 16 vCPUs (Intel Xeon)."]}}